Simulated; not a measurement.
{"formula": "CaZn2GaSi", "space_group": "I-4m2", "property": "electric field gradients and quadrupole couplings", "method": {"name": "r²SCAN", "program": "dft", "known_error": "In our tests on 74 crystals, 83 quadrupole couplings of various elements lay typically 10% from the measured ones, and within 25% four times in five, though small ones can be far off."}, "notes": ["The gradients are for atoms at rest. Vzz is the tensor's principal value of largest size. A coupling is the size of eQVzz/h, for the isotope's tabulated quadrupole moment Q (Stone, IAEA, INDC(NDS)-0833, 2021)."], "caution": "Some of these results are doubtful; see the notes after them.", "structure": {"cell": {"a": 4.052, "c": 11.094}, "sites": [["Ca", "2a", 0, 0, 0], ["Zn", "4e", 0, 0, 0.3903], ["Ga", "2c", 0, 0.5, 0.25], ["Si", "2d", 0, 0.5, 0.75]], "relaxed_in": "r²SCAN", "starting_structure": "a calculated one from the Open Quantum Materials Database"}, "values": {"sites": {"Ca": {"Vzz_1e21_V_per_m2": 1.38, "asymmetry": 0.0, "isotope": "43Ca", "quadrupole_coupling_size_MHz": 1.36, "highest_NQR_line_MHz": 0.292}, "Zn": {"Vzz_1e21_V_per_m2": -4.95, "asymmetry": 0.01, "isotope": "67Zn", "quadrupole_coupling_size_MHz": 14.6, "highest_NQR_line_MHz": 4.38}, "Ga": {"Vzz_1e21_V_per_m2": -7.67, "asymmetry": 0.0, "Vzz_axis": "along c", "isotope": "69Ga", "quadrupole_coupling_size_MHz": 31.7, "highest_NQR_line_MHz": 15.9}, "Si": {"Vzz_1e21_V_per_m2": -3.36, "asymmetry": 0.0}}}, "ground_state": {"method": "r²SCAN", "program": "dft", "energy_above_hull_meV_per_atom": 89, "magnetic_order": "none"}, "notes_on_the_results": {"notes": ["By Löwdin's projections, Ga's p orbital along the axis of Vzz holds 1.16 electrons, and the two across it 0.77 each on average. These counts move charge from anions to cations, so they compare only between sites with like neighbours, and to about 0.03 electron. In our tests such counts followed large changes of a gradient, but not always those of about 10%.", "At Ca, Zn and Si, a coarser mesh of k-points may change the gradient by up to a quarter, or by 0.04 × 10²¹ V/m² where it is small."]}, "run_times": {"this_property": ["r²SCAN single point with electric field gradients, 2 runs (5 atoms): 32 s (2,048 k-points) and 70 s (4,608 k-points) on 4 vCPUs (Intel Xeon).", "r²SCAN single point (5 atoms, 972 k-points): 29 s on 4 vCPUs (Intel Xeon).", "Together these used 8.7 vCPU-minutes."]}}